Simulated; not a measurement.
{"formula": "ScPd2Si2", "space_group": "I4/mmm", "property": "optical response and colour of a metal", "method": {"name": "r²SCAN", "program": "dft", "known_error": "In our tests on 21 metals, its reflectance near 633 nm missed the measured one by 4 percentage points in the median, but by 19 to 28 in copper, TiN and AuAl₂, and in an earlier test by 38 in VN."}, "notes": ["The spectrum is that of independent particles, without local fields or spin–orbit coupling. The free electrons' damping isn't calculated, but taken as 0.1 eV. The transitions between bands are smeared by 0.1 eV, and their lifetimes, which would smooth peaks and dips, are left out.", "A reflectance is a flat surface's at normal incidence, and the colour is that of its mirror reflection in daylight. They and ε are means over polarisations. The film is free-standing and has that mean ε, and the sunlight is AM1.5G. The sphere is far smaller than the wavelength, and a value for a range is a mean over photon energy.", "The lowest plasmon is taken as the first energy at which ε₁ rises through zero with an ε₂ under 2, or under 5 if that zero is sharp. The strongest peak of energy loss can lie far higher. Over 8 eV ε₁ often grazes zero, so the plasmon can be many eV wide, and another zero could have counted. Its energy hasn't been tested against measurement."], "values": {"unscreened_plasma_energy_of_free_electrons_eV": 5.37, "least_unscreened_plasma_energy_over_polarisations_eV": 4.41, "polarisation_of_plasmon_and_onset": "along c", "lowest_plasmon_eV": 16.44, "interband_onset_eV": null, "reflectance_percent": {"450 nm": 40, "550 nm": 54, "633 nm": 56, "650 nm": 58}, "permittivity_at_633_nm": {"ε1": -2.6, "ε2": 14}, "interband_ε2": {"0.5 eV": 36, "0.75 eV": 31, "1 eV": 29, "1.25 eV": 22, "1.5 eV": 15, "2 eV": 13, "3 eV": 11, "5 eV": 8.4}, "plasmonic_quality_−ε1/ε2_at_633_nm": 0.19, "colour_CIELAB": {"L*": 78, "a*": -2, "b*": 12, "C*": 13}, "sunlight_absorbed_by_an_opaque_piece_percent": 40, "daylight_through_a_10_nm_film_percent": 33, "width_of_hyperbolic_range_eV": 0.0, "absorption_of_a_small_sphere_in_water_um2_per_um3": {"400 to 700 nm": 22, "700 to 1350 nm": 5.5}, "mean_interband_ε2_from_800_to_2500_nm": 26}, "structure": {"cell": {"a": 3.992, "c": 10.04}, "sites": [["Sc", "2a", 0, 0, 0], ["Pd", "4d", 0, 0.5, 0.25], ["Si", "4e", 0, 0, 0.3875]], "relaxed_in": "r²SCAN", "starting_structure": "a calculated one, made by putting other elements into a structure from the Materials Project or the Crystallography Open Database and relaxing it with the learned potential PET-OMat"}, "ground_state": {"method": "r²SCAN", "program": "dft", "energy_above_hull_meV_per_atom": 0, "magnetic_order": "none"}, "notes_on_the_results": {"notes": ["The free electrons' plasma energy is 5.37 eV (4.4 across c and 6.9 along c). The plasmon is given for light polarised along c, where the crystal conducts best. That polarisation's ε₁ first rises through zero at 2.76 eV, but with an ε₂ of 5.5 that is too damped to count as a plasmon. The lowest zero that is sharp, or has little loss, is the plasmon at 16.44 eV.", "For light polarised along c, the ε₂ of the transitions between bands is already over 1 at 0.3 eV, the lowest energy that is looked at, so no onset is given. A clear window, in which it stays under 1 just above the plasmon, is looked for only where the plasmon lies under 5 eV.", "At 633 nm, by axis, ε is 0.26 + 17i across c and −8.4 + 7.4i along c. Depending on the polarisation, it reflects 51% across c and 67% along c, a contrast of 17 points by the unrounded values.", "Between 0.5 and 5 eV, a small sphere of it in water absorbs with its most prominent peak at 2.52 eV, where its cross-section for each volume is 30 μm² per μm³ and ε is −2.6 + 5.2i for the polarisation that absorbs most. By 5 eV that cross-section has risen further, to 54. The sphere's plasmon needs ε₁ near −3.5 and a small ε₂.", "From 2.98 eV to 3.82 eV, ε₁ is negative for one polarisation and positive for another, and that is the widest of several such stretches. But to count as hyperbolic it has to be larger in size than ε₂ in both, and no such range is 0.05 eV wide. Within that stretch it comes nearest at 3.24 eV, where ε is −1.8 + 11i across c and 1.6 + 6.3i along c."]}, "run_times": {"this_property": ["r²SCAN single point with independent-particle optics (5 atoms, 864 k-points, 40 empty bands, k·p interpolation between the k-points): 8.7 min on 4 vCPUs (Intel Xeon)."]}}